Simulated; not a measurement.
{"formula": "Ba2Ho(BO3)2Cl", "space_group": "P2_1/m", "property": "point defect", "of": {"defect": "interstitial H"}, "method": {"name": "r²SCAN supercell at one k-point, searched from several starting structures in PBEsol, corrected for its size, and set against HSE06's band edges", "program": "VASP 6.6.1, with our DFT code for the band edges and the permittivity, and pydefect 0.10.1 for the correction"}, "notes": ["Charges from +1 to −1 were calculated, in a supercell of 96 atoms whose images lie 12.4 Å apart. There, at one mean-value k-point, away from Γ, VASP relaxed twelve defect structures with PBEsol, and then, with r²SCAN, the best at each charge that the defect held. A relaxation stops, often at its first step in the second functional, once it is predicted to gain under 4 meV more in the first or 8 meV in the second, and that gain is counted. One that runs out of steps may have up to 50 meV left. The size correction (after Kumagai and Oba) uses a static permittivity of 9.4 to 12.7 by axis.", "Only its likeliest places were calculated, so a lower one may have been missed. Only the nearest neighbours are listed, so longer bonds may be left out.", "The remaining notes are on the crystal's structure and ground state.", "Ho is calculated as trivalent, with its 4f electrons held in the core, so their moment and levels are left out. Its PAW file is pslibrary's, regenerated with an added f projector that was set by agreement with VASP.", "The gap in r²SCAN is usually too narrow, but the 4f levels that are left out, above all Pr's and Tb's, can really lie inside a wide gap, and make the real one narrower still."], "caution": "Some of these results are doubtful; see the notes after them.", "structure": {"cell": {"a": 6.412, "b": 5.297, "c": 11.283, "beta": 96.17}, "sites": [["Ba", "2e", 0.0915, 0.25, 0.205], ["Ba", "2e", 0.3433, 0.25, 0.5757], ["Ho", "2e", 0.3484, 0.25, 0.9138], ["B", "2e", 0.6232, 0.25, 0.2733], ["B", "2e", 0.7898, 0.25, 0.9278], ["O", "2e", 0.4761, 0.25, 0.3531], ["O", "2e", 0.9938, 0.25, 0.9075], ["O", "4f", 0.2921, 0.5272, 0.764], ["O", "4f", 0.3255, 0.5303, 0.0649], ["Cl", "2e", 0.8513, 0.25, 0.5869]], "relaxed_in": "r²SCAN", "starting_structure": "a measured one from the Crystallography Open Database"}, "values": {"stable_charges": null, "transition_levels": null, "formation_energy_with_fermi_level_at_valence_band_top_eV": null, "formation_energy_with_fermi_level_in_mid_gap_eV": null}, "ground_state": {"method": "r²SCAN", "program": "our DFT code", "energy_above_hull_meV_per_atom": 0, "magnetic_order_without_4f_moments": "none"}, "notes_on_the_results": {"notes": ["The band edges are HSE06's, by our DFT code, 5.8 eV apart. Aligned by the mean electrostatic potential, HSE06's valence-band top lies 0.81 eV below r²SCAN's, and its conduction-band bottom 0.29 eV above r²SCAN's, whose gap is 4.72 eV with the supercell's settings. The 4f electrons of Ho are held in the core, so any band edge, level or trapping that they would bring is left out. Unless it is said below, a deep level stays put while those edges move, so its depth changes by that edge's shift.", "The defect's levels aren't settled, since at a charge of +1 and 0 a run didn't finish or didn't settle.", "The study goes on without counting those runs of the defect, so none of the numbers below is settled. As the Fermi level rises through the gap, the defect's charge goes from +1 to −1. (+1/−1) lies 3.47 eV above the valence-band top and 2.35 eV below the conduction-band bottom. It takes more than one electron at once (negative U), and there the charge 0 lies 0.75 eV higher with its electron self-trapped (and its self-interaction taken out). A missing state could only deepen the acceptor level.", "At a charge of +1, it has 1 O at 0.98 Å. At a charge of −1, it has 3 Ba at 2.54 to 2.97 Å, 1 B at 2.57 Å, 3 O at 2.80 to 3.05 Å and 2 Cl at 2.80 to 3.10 Å.", "Formation energy, not settled: 1.26 eV with the Fermi level in mid-gap (−1.65 eV at the valence-band top and −0.54 eV at the conduction-band bottom), under the conditions of growth that favour the defect most, with a chemical potential, counted from the element at 0 K, of −0.71 eV for H, in equilibrium with H₂ gas at 1000 K and 1 bar. Steam and other gaseous compounds are counted only as solids at 0 K, so in a crystal that hydrogen reduces easily the true energy is higher. Where the energy is below zero, the defect would form until it had moved the Fermi level. From H₂ gas at 1000 K and 1 bar, whatever else that would form, H⁺ costs −1.65 eV with the Fermi level at the valence-band top.", "At a charge of +1 and 0 at least one starting structure didn't settle, or rearranged the whole cell, and is left out.", "These further numbers aren't settled. The distortion that traps the electron costs 3.33 eV, so that its light would peak at 0.89 eV."], "on_the_method": {"known_error": "This sort of defect wasn't checked systematically, but donors' levels deeper than 0.1 eV were 0.4 eV from measured ones on average, and anion vacancies' 0.6 eV; formation energies were 0.5 eV off for Schottky and Frenkel pairs, nearly all in halides, and a like calculation of neutral oxygen vacancies was 0.8 eV off."}}, "run_times": {"this_property": ["Our DFT code, r²SCAN single point (24 atoms, 24 k-points): 29 s on 4 vCPUs (Intel Xeon).", "Our DFT code, HSE06 single point with band energies (24 atoms, 18 k-points, bands at 1 k-point): 70 s on 16 vCPUs (AMD EPYC).", "Our DFT code, r²SCAN single point with band energies (24 atoms, 64 k-points, bands at 4 k-points): 10 s on 16 vCPUs (AMD EPYC).", "Our DFT code, r²SCAN DFPT Γ-point phonons, permittivity and Born charges with their ground state (24 atoms, 24 k-points): 9.2 min on 16 vCPUs (AMD EPYC).", "pydefect, finite-size charge corrections, 18 runs: 2 to 3 s each on 4 vCPUs, summing to 44 s.", "Its runs, timed or not, include those on the perfect crystal, and any on an element, but not those behind its hull of competing phases."]}}